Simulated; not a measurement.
{"formula": "Ti3Fe8Al", "space_group": "P3m1", "property": "plasma frequency and Fermi velocity", "method": {"name": "r²SCAN", "program": "The DFT code and BoltzTraP2 26.3.1", "known_error": "In our tests on 28 metals, its plasma frequencies missed the measured ones by 13% in the median and were mostly too high, most of all in the magnets Fe and FeSn, at 1.7 and 2.6 times the measured."}, "notes": ["BoltzTraP2 interpolated the bands from 173 irreducible k-points. The sums over the Fermi surface are at 300 K, without spin–orbit coupling. The plasma frequency is Drude's, unscreened. All electrons are taken to have one mean free path λ, which isn't calculated. Correlations that make electrons heavier are left out.", "These are the figures of the magnetic order that is given, and can change much with that order.", "The remaining notes are on the crystal's structure and ground state.", "r²SCAN puts the magnetic metals Cr, Fe and Co too low in energy beside many of their compounds, so one that has been made can seem unstable, most of all where that element is among its competing phases.", "r²SCAN can give a metal moments that are too large, or that the real one lacks, and can choose the wrong order."], "caution": "The crystal's structure or ground state is in some doubt; see the notes after the results.", "structure": {"cell": {"a": 4.813, "c": 7.82}, "sites": [["Ti", "1a", 0, 0, 0], ["Ti", "1a", 0, 0, 0.3832], ["Ti", "1b", "1/3", "2/3", 0.5105], ["Fe", "1c", "2/3", "1/3", 0.4421], ["Fe", "1c", "2/3", "1/3", 0.942], ["Fe", "3d", 0.4971, 0.5029, 0.1926], ["Fe", "3d", 0.835, 0.165, 0.6936], ["Al", "1b", "1/3", "2/3", 0.8811]], "relaxed_in": "r²SCAN", "starting_structure": "a calculated one, made by putting other elements into a structure from the Materials Project or the Crystallography Open Database and relaxing it with the learned potential PET-OMat"}, "values": {"plasma_frequency_eV": 2.7, "rms_fermi_velocity_1e5_m_per_s": 2.58, "resistivity_times_mean_free_path_1e-16_ohm_m2": 18.7, "lowest_plasma_frequency_eV": 2.6, "highest_plasma_frequency_eV": 2.89, "resistivity_times_mean_free_path_along_best_axis_1e-16_ohm_m2": 15.7, "resistivity_times_mean_free_path_along_worst_axis_1e-16_ohm_m2": 20.7, "spin_polarisation_of_current_percent": 20}, "ground_state": {"method": "r²SCAN", "program": "dft", "energy_above_hull_meV_per_atom": 22, "magnetic_order": "ferrimagnetic"}, "notes_on_the_results": {"notes": ["The plasma frequency is 2.60 eV in the ab plane and 2.89 along c, with a root mean square of 2.70.", "The resistivity times λ is 20.7 × 10⁻¹⁶ Ω m² in the ab plane and 15.7 along c, with a harmonic mean of 18.7.", "The mean plasma frequency is 2.10 eV for the majority spin and 1.70 eV for the minority spin, which add in squares. In these sums the two spins have 0.26 and 0.29 states per eV and atom, with root-mean-square velocities of 2.91 and 2.25 × 10⁵ m/s. With one relaxation time, the current's spin polarisation is 20%, in favour of the majority spin.", "The remaining notes are on the crystal's structure and ground state.", "Another structure of this formula, one built by analogy with a form of Zr₃Fe₈Al, in space group R3m, lies 14 meV per atom below the crystal."]}, "run_times": {"this_property": ["r²SCAN single point with band energies, 3 runs (12 atoms, 800 k-points, spin-polarised): from 19 s (bands at 69 k-points) to 2.8 min (bands at 320 k-points) on 16 vCPUs, summing to 4.2 min.", "BoltzTraP2, band interpolation and Boltzmann transport, 2 runs (12 atoms, 15 bands): 7 s (69 irreducible k-points) and 8 s (173 irreducible k-points) on 4 vCPUs (Intel Xeon).", "Together these used 69 vCPU-minutes."]}}